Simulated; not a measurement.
{"formula": "CaYPd2", "space_group": "P4/mmm", "property": "Bader charges", "method": {"name": "r²SCAN, with Bader's analysis of the density", "program": "our DFT code", "known_error": "In our tests on over 100 crystals, our DFT code's and VASP's mean charges of an element differed by 0.01 e in the median, and by about 0.3 e at most, in perchlorates, where our DFT code's match a calculation with all the electrons."}, "notes": ["A Bader charge is not an oxidation state: in a salt it's usually smaller, and in an alloy it also counts how the atoms share the space.", "Our own script averages the atoms' charges, and gives any maximum of the density on a bond between two like atoms of a non-metal or metalloid to those atoms.", "Electrons between the atoms, as in an electride, count as an atom's unless the density has a maximum there."], "caution": "The crystal's structure or ground state is in some doubt; see the notes after the results.", "values": {"mean_charges_e": {"Ca": 1.34, "Y": 1.66, "Pd": -1.5}, "mean_basin_volumes_Å3": {"Ca": 14.1, "Y": 15.1, "Pd": 28.8}}, "structure": {"cell": {"a": 3.504, "c": 7.062}, "sites": [["Ca", "1a", 0, 0, 0], ["Y", "1b", 0, 0, 0.5], ["Pd", "2h", 0.5, 0.5, 0.2709]], "relaxed_in": "r²SCAN", "starting_structure": "a calculated one from the Alexandria database"}, "ground_state": {"method": "r²SCAN", "program": "our DFT code", "energy_above_hull_meV_per_atom": 0, "magnetic_order": "none"}, "notes_on_the_results": {"notes": ["The remaining notes are on the crystal's structure and ground state.", "Learned potentials relaxed some other structures of this formula and put them higher, and DFT didn't calculate them, so one may still be lower."]}, "run_times": {"this_property": ["Our DFT code, r²SCAN single point with Bader charges (4 atoms, 2,352 k-points): 15 s on 4 vCPUs (AMD EPYC)."]}}